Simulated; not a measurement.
{"formula": "ScMgZn4", "space_group": "F-43m", "property": "plasma frequency and Fermi velocity", "method": {"name": "r²SCAN", "program": "The DFT code and BoltzTraP2 26.3.1", "known_error": "In our tests on 28 metals, its plasma frequencies missed the measured ones by 13% in the median and were mostly too high, most of all in the magnets Fe and FeSn, at 1.7 and 2.6 times the measured."}, "notes": ["BoltzTraP2 interpolated the bands from 1140 irreducible k-points. The sums over the Fermi surface are at 300 K, without spin–orbit coupling. The plasma frequency is Drude's, unscreened. All electrons are taken to have one mean free path λ, which isn't calculated. Correlations that make electrons heavier are left out."], "structure": {"cell": {"a": 7.316}, "sites": [["Sc", "4a", 0, 0, 0], ["Mg", "4c", 0.25, 0.25, 0.25], ["Zn", "16e", 0.6259, 0.6259, 0.6259]], "relaxed_in": "r²SCAN", "starting_structure": "a calculated one from the Alexandria database"}, "values": {"plasma_frequency_eV": 5.38, "rms_fermi_velocity_1e5_m_per_s": 7.24, "resistivity_times_mean_free_path_1e-16_ohm_m2": 12.8}, "ground_state": {"method": "r²SCAN", "program": "dft", "energy_above_hull_meV_per_atom": 37, "magnetic_order": "none"}, "notes_on_the_results": {"notes": ["On their own k-mesh, these sums have 0.35 states per eV and atom at the Fermi level.", "The remaining notes are on the crystal's structure and ground state.", "The crystal lies 37 meV per atom above another structure of this formula, one built by analogy with a form of PrMgZn₄, in space group P6/mmm."]}, "run_times": {"this_property": ["r²SCAN single point with band energies, 7 runs (6 atoms, 432 k-points): from 10 s (bands at 35 k-points) to 43 s (bands at 320 k-points) on 4 vCPUs (Intel Xeon), summing to 3.4 min.", "r²SCAN single point with band energies, 2 runs (6 atoms, 432 k-points): 15 s (bands at 455 k-points) and 28 s (bands at 1,140 k-points) on 16 vCPUs (Intel Xeon).", "BoltzTraP2, band interpolation and Boltzmann transport, 5 runs (6 atoms, 5 bands): from 11 s (35 irreducible k-points) to 29 s (1,140 irreducible k-points) on 4 vCPUs (AMD EPYC), summing to 84 s.", "Together these used 31 vCPU-minutes."]}}